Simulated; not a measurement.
{"formula": "Ba5Ti2N6", "space_group": "P-1", "property": "infrared spectrum", "method": {"name": "r²SCAN, from the harmonic vibrations at Γ and the Born charges", "program": "dft", "known_error": "In our tests of r²SCAN on 200 measured infrared and Raman lines of 41 crystals, half of the frequencies were within 1.6% and nine in ten within 7%, soft ones worst, but no intensity was compared with a measurement."}, "notes": ["By symmetry, the optical modes are 39Ag, seen in Raman spectra alone; and 36Au, seen in infrared spectra alone.", "Only a few kinds of bond are examined in naming a mode's motion, so it may also stretch others.", "The lines are at their harmonic, transverse frequencies. Stability away from Γ wasn't calculated. Intensities are areas, averaged over directions and for a mole of the formula as it's written. A relative one has the largest as 100, and is null where symmetry forbids the line. Only the main shares of the kinetic energy are given.", "The remaining notes are on the crystal's structure and ground state.", "The gap in r²SCAN is typically 20 to 30% too narrow, by our tests."], "caution": "Some of these results are doubtful; see the notes after them.", "values": {"infrared_active_lines": 36, "strongest_line_cm-1": 594, "its_intensity_km_per_mol": 3361, "total_intensity_km_per_mol": 17567, "highest_polar_longitudinal_frequency_cm-1": 765, "lines": [{"frequency_cm-1": 52, "symmetry": "Ag", "relative_intensity": null, "raman_active": true, "kinetic_energy": "Ba 86%"}, {"frequency_cm-1": 52, "symmetry": "Au", "relative_intensity": 0, "raman_active": false, "kinetic_energy": "Ba 85%"}, {"frequency_cm-1": 55, "symmetry": "Ag", "relative_intensity": null, "raman_active": true, "kinetic_energy": "Ba 80%"}, {"frequency_cm-1": 60, "symmetry": "Au", "relative_intensity": 0, "raman_active": false, "kinetic_energy": "Ba 95%"}, {"frequency_cm-1": 65, "symmetry": "Au", "relative_intensity": 0, "raman_active": false, "kinetic_energy": "Ba 95%"}, {"frequency_cm-1": 68, "symmetry": "Ag", "relative_intensity": null, "raman_active": true, "kinetic_energy": "Ba 92%"}, {"frequency_cm-1": 71, "symmetry": "Ag", "relative_intensity": null, "raman_active": true, "kinetic_energy": "Ba 89%"}, {"frequency_cm-1": 72, "symmetry": "Au", "relative_intensity": 1, "raman_active": false, "kinetic_energy": "Ba 90%"}, {"frequency_cm-1": 75, "symmetry": "Ag", "relative_intensity": null, "raman_active": true, "kinetic_energy": "Ba 97%"}, {"frequency_cm-1": 77, "symmetry": "Au", "relative_intensity": 0, "raman_active": false, "kinetic_energy": "Ba 98%"}, {"frequency_cm-1": 78, "symmetry": "Ag", "relative_intensity": null, "raman_active": true, "kinetic_energy": "Ba 93%"}, {"frequency_cm-1": 85, "symmetry": "Ag", "relative_intensity": null, "raman_active": true, "kinetic_energy": "Ba 98%"}, {"frequency_cm-1": 87, "symmetry": "Au", "relative_intensity": 1, "raman_active": false, "kinetic_energy": "Ba 93%"}, {"frequency_cm-1": 90, "symmetry": "Ag", "relative_intensity": null, "raman_active": true, "kinetic_energy": "Ba 95%"}, {"frequency_cm-1": 91, "symmetry": "Au", "relative_intensity": 0, "raman_active": false, "kinetic_energy": "Ba 97%"}, {"frequency_cm-1": 93, "symmetry": "Au", "relative_intensity": 1, "raman_active": false, "kinetic_energy": "Ba 92%"}, {"frequency_cm-1": 96, "symmetry": "Ag", "relative_intensity": null, "raman_active": true, "kinetic_energy": "Ba 96%"}, {"frequency_cm-1": 98, "symmetry": "Ag", "relative_intensity": null, "raman_active": true, "kinetic_energy": "Ba 95%"}, {"frequency_cm-1": 105, "symmetry": "Ag", "relative_intensity": null, "raman_active": true, "kinetic_energy": "Ba 91%"}, {"frequency_cm-1": 110, "symmetry": "Au", "relative_intensity": 1, "raman_active": false, "kinetic_energy": "Ba 92%"}, {"frequency_cm-1": 111, "symmetry": "Ag", "relative_intensity": null, "raman_active": true, "kinetic_energy": "Ba 86%"}, {"frequency_cm-1": 115, "symmetry": "Au", "relative_intensity": 3, "raman_active": false, "kinetic_energy": "Ba 86%"}, {"frequency_cm-1": 117, "symmetry": "Ag", "relative_intensity": null, "raman_active": true, "kinetic_energy": "Ba 87%"}, {"frequency_cm-1": 124, "symmetry": "Au", "relative_intensity": 4, "raman_active": false, "kinetic_energy": "Ba 78%, N 18%"}, {"frequency_cm-1": 124, "symmetry": "Ag", "relative_intensity": null, "raman_active": true, "kinetic_energy": "Ba 75%"}, {"frequency_cm-1": 127, "symmetry": "Au", "relative_intensity": 3, "raman_active": false, "kinetic_energy": "Ba 81%"}, {"frequency_cm-1": 132, "symmetry": "Ag", "relative_intensity": null, "raman_active": true, "kinetic_energy": "Ba 92%"}, {"frequency_cm-1": 140, "symmetry": "Au", "relative_intensity": 6, "raman_active": false, "kinetic_energy": "Ba 64%, N 28%"}, {"frequency_cm-1": 147, "symmetry": "Au", "relative_intensity": 28, "raman_active": false, "kinetic_energy": "N 40%, Ba 34%, Ti 26%", "motion": "shifts Ti₄N₁₂ groups"}, {"frequency_cm-1": 147, "symmetry": "Ag", "relative_intensity": null, "raman_active": true, "kinetic_energy": "N 62%, Ba 29%", "motion": "bends Ti₄N₁₂ groups"}, {"frequency_cm-1": 153, "symmetry": "Ag", "relative_intensity": null, "raman_active": true, "kinetic_energy": "N 52%, Ba 33%"}, {"frequency_cm-1": 162, "symmetry": "Au", "relative_intensity": 30, "raman_active": false, "kinetic_energy": "N 38%, Ba 33%, Ti 30%", "motion": "shifts Ti₄N₁₂ groups"}, {"frequency_cm-1": 165, "symmetry": "Ag", "relative_intensity": null, "raman_active": true, "kinetic_energy": "N 56%, Ti 26%, Ba 18%", "motion": "turns Ti₄N₁₂ groups"}, {"frequency_cm-1": 180, "symmetry": "Ag", "relative_intensity": null, "raman_active": true, "kinetic_energy": "N 59%, Ba 22%, Ti 19%"}, {"frequency_cm-1": 184, "symmetry": "Au", "relative_intensity": 16, "raman_active": false, "kinetic_energy": "N 67%, Ba 20%", "motion": "bends Ti₄N₁₂ groups"}, {"frequency_cm-1": 193, "symmetry": "Ag", "relative_intensity": null, "raman_active": true, "kinetic_energy": "N 52%, Ti 36%", "motion": "bends Ti₄N₁₂ groups"}, {"frequency_cm-1": 201, "symmetry": "Au", "relative_intensity": 8, "raman_active": false, "kinetic_energy": "N 67%, Ti 26%", "motion": "bends Ti₄N₁₂ groups"}, {"frequency_cm-1": 202, "symmetry": "Ag", "relative_intensity": null, "raman_active": true, "kinetic_energy": "N 60%, Ti 28%", "motion": "bends Ti₄N₁₂ groups"}, {"frequency_cm-1": 220, "symmetry": "Au", "relative_intensity": 3, "raman_active": false, "kinetic_energy": "N 85%", "motion": "bends Ti₄N₁₂ groups"}, {"frequency_cm-1": 230, "symmetry": "Au", "relative_intensity": 4, "raman_active": false, "kinetic_energy": "N 82%", "motion": "bends Ti₄N₁₂ groups"}, {"frequency_cm-1": 238, "symmetry": "Ag", "relative_intensity": null, "raman_active": true, "kinetic_energy": "N 87%", "motion": "bends Ti₄N₁₂ groups"}, {"frequency_cm-1": 248, "symmetry": "Ag", "relative_intensity": null, "raman_active": true, "kinetic_energy": "N 73%, Ti 24%", "motion": "bends Ti₄N₁₂ groups"}, {"frequency_cm-1": 254, "symmetry": "Au", "relative_intensity": 5, "raman_active": false, "kinetic_energy": "N 81%, Ti 16%", "motion": "bends Ti₄N₁₂ groups"}, {"frequency_cm-1": 265, "symmetry": "Au", "relative_intensity": 2, "raman_active": false, "kinetic_energy": "N 89%", "motion": "bends Ti₄N₁₂ groups"}, {"frequency_cm-1": 276, "symmetry": "Au", "relative_intensity": 5, "raman_active": false, "kinetic_energy": "N 95%", "motion": "bends Ti₄N₁₂ groups"}, {"frequency_cm-1": 279, "symmetry": "Ag", "relative_intensity": null, "raman_active": true, "kinetic_energy": "N 71%, Ti 26%", "motion": "bends Ti₄N₁₂ groups"}, {"frequency_cm-1": 288, "symmetry": "Ag", "relative_intensity": null, "raman_active": true, "kinetic_energy": "N 58%, Ti 40%", "motion": "bends Ti₄N₁₂ groups"}, {"frequency_cm-1": 298, "symmetry": "Ag", "relative_intensity": null, "raman_active": true, "kinetic_energy": "N 77%, Ti 22%", "motion": "bends Ti₄N₁₂ groups"}, {"frequency_cm-1": 302, "symmetry": "Au", "relative_intensity": 2, "raman_active": false, "kinetic_energy": "N 65%, Ti 33%", "motion": "bends Ti₄N₁₂ groups"}, {"frequency_cm-1": 325, "symmetry": "Au", "relative_intensity": 4, "raman_active": false, "kinetic_energy": "N 64%, Ti 35%", "motion": "bends Ti₄N₁₂ groups"}, {"frequency_cm-1": 331, "symmetry": "Ag", "relative_intensity": null, "raman_active": true, "kinetic_energy": "N 68%, Ti 32%", "motion": "bends Ti₄N₁₂ groups"}, {"frequency_cm-1": 337, "symmetry": "Au", "relative_intensity": 5, "raman_active": false, "kinetic_energy": "N 71%, Ti 29%", "motion": "bends Ti₄N₁₂ groups"}, {"frequency_cm-1": 340, "symmetry": "Ag", "relative_intensity": null, "raman_active": true, "kinetic_energy": "N 81%, Ti 17%", "motion": "bends Ti₄N₁₂ groups"}, {"frequency_cm-1": 351, "symmetry": "Ag", "relative_intensity": null, "raman_active": true, "kinetic_energy": "N 82%, Ti 16%", "motion": "bends Ti₄N₁₂ groups"}, {"frequency_cm-1": 357, "symmetry": "Au", "relative_intensity": 3, "raman_active": false, "kinetic_energy": "N 84%", "motion": "bends Ti₄N₁₂ groups"}, {"frequency_cm-1": 376, "symmetry": "Au", "relative_intensity": 13, "raman_active": false, "kinetic_energy": "N 73%, Ti 26%", "motion": "bends Ti₄N₁₂ groups"}, {"frequency_cm-1": 380, "symmetry": "Ag", "relative_intensity": null, "raman_active": true, "kinetic_energy": "N 89%", "motion": "bends Ti₄N₁₂ groups"}, {"frequency_cm-1": 389, "symmetry": "Ag", "relative_intensity": null, "raman_active": true, "kinetic_energy": "N 91%", "motion": "bends Ti₄N₁₂ groups"}, {"frequency_cm-1": 415, "symmetry": "Au", "relative_intensity": 7, "raman_active": false, "kinetic_energy": "N 71%, Ti 28%", "motion": "bends Ti₄N₁₂ groups"}, {"frequency_cm-1": 429, "symmetry": "Au", "relative_intensity": 6, "raman_active": false, "kinetic_energy": "N 57%, Ti 42%", "motion": "stretches Ti–N"}, {"frequency_cm-1": 435, "symmetry": "Ag", "relative_intensity": null, "raman_active": true, "kinetic_energy": "N 68%, Ti 31%", "motion": "bends Ti₄N₁₂ groups"}, {"frequency_cm-1": 460, "symmetry": "Au", "relative_intensity": 13, "raman_active": false, "kinetic_energy": "N 60%, Ti 39%", "motion": "stretches Ti–N"}, {"frequency_cm-1": 484, "symmetry": "Ag", "relative_intensity": null, "raman_active": true, "kinetic_energy": "Ti 58%, N 42%", "motion": "stretches Ti–N"}, {"frequency_cm-1": 565, "symmetry": "Au", "relative_intensity": 88, "raman_active": false, "kinetic_energy": "N 70%, Ti 30%", "motion": "stretches Ti–N"}, {"frequency_cm-1": 580, "symmetry": "Ag", "relative_intensity": null, "raman_active": true, "kinetic_energy": "N 77%, Ti 23%", "motion": "stretches Ti–N antisymmetrically"}, {"frequency_cm-1": 592, "symmetry": "Ag", "relative_intensity": null, "raman_active": true, "kinetic_energy": "N 74%, Ti 26%", "motion": "stretches Ti–N"}, {"frequency_cm-1": 594, "symmetry": "Au", "relative_intensity": 100, "raman_active": false, "kinetic_energy": "N 72%, Ti 28%", "motion": "stretches Ti–N"}, {"frequency_cm-1": 596, "symmetry": "Ag", "relative_intensity": null, "raman_active": true, "kinetic_energy": "N 70%, Ti 30%", "motion": "stretches Ti–N"}, {"frequency_cm-1": 605, "symmetry": "Au", "relative_intensity": 64, "raman_active": false, "kinetic_energy": "N 67%, Ti 33%", "motion": "stretches Ti–N antisymmetrically"}, {"frequency_cm-1": 625, "symmetry": "Au", "relative_intensity": 84, "raman_active": false, "kinetic_energy": "N 72%, Ti 27%", "motion": "stretches Ti–N"}, {"frequency_cm-1": 627, "symmetry": "Ag", "relative_intensity": null, "raman_active": true, "kinetic_energy": "N 70%, Ti 30%", "motion": "stretches Ti–N"}, {"frequency_cm-1": 719, "symmetry": "Ag", "relative_intensity": null, "raman_active": true, "kinetic_energy": "N 85%, Ti 15%", "motion": "stretches Ti–N symmetrically"}, {"frequency_cm-1": 749, "symmetry": "Au", "relative_intensity": 3, "raman_active": false, "kinetic_energy": "N 94%", "motion": "stretches Ti–N"}, {"frequency_cm-1": 758, "symmetry": "Au", "relative_intensity": 5, "raman_active": false, "kinetic_energy": "N 95%", "motion": "stretches Ti–N"}, {"frequency_cm-1": 779, "symmetry": "Ag", "relative_intensity": null, "raman_active": true, "kinetic_energy": "N 99%", "motion": "stretches Ti–N"}]}, "structure": {"cell": {"a": 6.546, "b": 9.455, "c": 9.835, "alpha": 106.36, "beta": 101.71, "gamma": 108.93}, "sites": [["Ba", "2i", 0.0369, 0.224, 0.047], ["Ba", "2i", 0.1588, 0.3626, 0.446], ["Ba", "2i", 0.1934, 0.4834, 0.8593], ["Ba", "2i", 0.2071, 0.9464, 0.3973], ["Ba", "2i", 0.4248, 0.0906, 0.8753], ["Ti", "2i", 0.4452, 0.6529, 0.3081], ["Ti", "2i", 0.469, 0.7426, 0.7081], ["N", "2i", 0.2331, 0.7453, 0.795], ["N", "2i", 0.2432, 0.6623, 0.1491], ["N", "2i", 0.2548, 0.1986, 0.6659], ["N", "2i", 0.2632, 0.0665, 0.1767], ["N", "2i", 0.3746, 0.7175, 0.4964], ["N", "2i", 0.4557, 0.4369, 0.2734]], "relaxed_in": "r²SCAN", "starting_structure": "a calculated one from the Materials Project"}, "ground_state": {"method": "r²SCAN", "program": "dft", "energy_above_hull_meV_per_atom": 0, "magnetic_order": "none"}, "notes_on_the_results": {"notes": ["The second strongest line, at 565 cm⁻¹, is 88% as strong as the strongest, so a small error could make them change places.", "The Born charges, as means over directions and each element's atoms, are 2.65 for Ba, 3.17 for Ti and −3.27 for N. A line's dipole needn't follow from the mean Born charges, since their principal values run from 2.10 to 3.51 for Ba and from −5.41 to −1.82 for N."]}, "run_times": {"this_property": ["r²SCAN DFPT Γ-point phonons, permittivity and Born charges with their ground state (26 atoms, 36 k-points, further k-points of its own for the field's response): 2.3 min on 16 vCPUs (AMD EPYC)."]}}